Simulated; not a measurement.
{"formula": "Pd4PtAg", "space_group": "Fddd", "property": "magnetic moments under pressure", "method": {"name": "r²SCAN, from cells of slightly less and more volume with the shape and atoms relaxed, at 0 K", "program": "dft", "known_error": "In our tests of r²SCAN on three strongly magnetic metals, the net moment's fall with pressure was within 12% of the measured one in two of them, but three times too small in YFe₂, and in 29 crystals whose d ln m/d ln V was 1 or more, another meta-GGA found no magnetic order in half, and typically differed by a factor of two in the rest."}, "notes": ["The values leave out spin–orbit coupling.", "The remaining notes are on the crystal's structure and ground state.", "The magnetic orders were compared without spin–orbit coupling, which is strong on Pt, and can change which is lowest."], "caution": "The crystal's structure or ground state is in some doubt; see the notes after the results.", "structure": {"origin_choice": 2, "cell": {"a": 5.61, "b": 7.85, "c": 16.711}, "sites": [["Pd", "16g", 0.125, 0.125, 0.2892], ["Pd", "16g", 0.125, 0.125, 0.4559], ["Pt", "8a", 0.125, 0.125, 0.125], ["Ag", "8b", 0.125, 0.125, 0.625]], "relaxed_in": "r²SCAN", "starting_structure": "a calculated one from the Alexandria database"}, "values": {"log_moment_slope_with_log_volume": 1.09, "hydrostatic_bulk_modulus_GPa": 180}, "ground_state": {"method": "r²SCAN", "program": "dft", "energy_above_hull_meV_per_atom": 20, "magnetic_order": "ferromagnetic"}, "notes_on_the_results": {"notes": ["With 2% less and more volume (steps of 0.02 in ln V), and the shape and atoms relaxed, in the same magnetic order, the pressure changes by +3.79 and −3.39 GPa, which is a bulk modulus of 180 GPa. Each 1% of volume changes a by 0.33%, b by 0.34% and c by 0.33%.", "The integral of the spin density's size, which is 0.29 μB per atom, changes by −2.42% when squeezed and by +1.94% when stretched, so d ln m/d ln V is 1.09. The net moment changes by −0.033 and +0.025 μB per formula unit.", "The remaining notes are on the crystal's structure and ground state.", "DFT often gives a metal weak moments that the real one lacks, so this one's may not be real.", "Spin–orbit coupling takes the ground state's density of states at the Fermi level from 0.98 to 1.21 per eV per atom. So large a change may come from a sharp peak, and is then unreliable.", "Spin–orbit coupling takes the ground state's largest spin moment from 0.43 to 0.30 μB."]}, "run_times": {"this_property": ["r²SCAN relaxation in a fixed cell, 8 runs (12 atoms, 495 k-points, spin-polarised): from 31 s (1 step) to 77 s (3 steps) on 16 vCPUs (Intel Xeon), summing to 7.1 min."]}}